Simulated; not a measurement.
{"formula": "Tl5MnCl8", "space_group": "Cmmm", "property": "relaxed structure and formation energy", "method": {"name": "r²SCAN+U+rVV10 (U = 1.7 eV on Mn)", "program": "our DFT code", "known_error": "On oxides and halides with a U in our tests, it missed measured formation enthalpies by 0.03 eV per atom and volumes by 2% on average. Its competing phases and elements may have used any of our builds. Put on one zero, their energies agreed within 0.13 meV per atom in nine of ten, but about one magnetic run in fifty ended in another state."}, "notes": ["A learned potential took the relaxation's first steps, and DFT finished it. No distortion of lower symmetry was looked for, except any that an order of spins or orbitals brings, so the crystal may be unstable against one.", "The values with spin–orbit coupling rest on a further run, with no atom moved and the spins started along c. All the others leave it out. In our tests on six compounds, our DFT code and VASP differed by 0.01 eV per atom on average in the coupling's effect on the formation energy.", "The hull is built from a list of measured and predicted phases of these elements, in the same method. Most of those were relaxed by a learned potential and then loosely by DFT, which in a few left the potential's cell as it was.", "The energies of the metals with a U, and of O₂, F₂ and Cl₂, each have a shift that is fitted to measured formation enthalpies.", "A label such as Tl1 counts that element's sites, in the structure's order.", "The formation energy is relative to hcp Tl, Mn's fitted energy and Cl₂'s fitted energy.", "Our list of phases has no other structure of this formula, so none was compared.", "Its gap is called direct or indirect in the zone of the magnetic cell, which is twice as large as the crystal's primitive cell and folds its bands.", "In our tests on five chlorides and bromides, the gap in r²SCAN with a U was up to 1.5 eV too narrow.", "r²SCAN+U+rVV10 can choose the wrong magnetic order, or give one to a crystal that really has none."], "caution": "Some of these results are doubtful; see the notes after them.", "values": {"formation_energy_eV_per_atom": -1.13, "energy_above_hull_meV_per_atom": 115, "band_gap_eV": 0.12, "gap_is_direct": true, "least_direct_gap_eV": 0.12, "density_g_per_cm3": 4.64, "volume_Å3_per_atom": 34.76, "magnetic_order": "antiferromagnetic", "kind_of_order_is_decided_in_this_method": false, "net_moment_μB_per_formula_unit": 0.0, "formation_energy_with_spin_orbit_eV_per_atom": -1.066, "band_gap_with_spin_orbit_eV": 0.11, "dimensions_of_bonding": 3, "is_polar": false, "nearest_neighbours_Å": {"Mn–Cl": 2.33, "Tl–Cl": 3.14}, "neighbours": {"Tl1": "6 Cl (2 at 3.15 and 4 at 3.24 Å)", "Tl2": "6 Cl (2 at 3.14, 2 at 3.15 and 2 at 3.22 Å) [TlCl₆ octahedron, angles 67 to 103°]", "Mn": "6 Cl (4 at 2.33 and 2 at 2.62 Å) [MnCl₆ octahedron, uneven bonds]", "Cl1": "5 Tl (4 at 3.14 and 1 at 3.15 Å)", "Cl2": "1 Mn at 2.62 Å and 4 Tl at 3.15 Å", "Cl3": "1 Mn at 2.33 Å and 3 Tl (2 at 3.22 and 1 at 3.24 Å)"}, "lowest_mixture_of_other_formulas": [{"formula": "Tl2Cl3", "space_group": "Pnma", "share_of_atoms": 0.357, "formation_energy_eV_per_atom": -1.08, "structure_is_from": "the Materials Project"}, {"formula": "TlMnCl3", "space_group": "Pnma", "share_of_atoms": 0.357, "formation_energy_eV_per_atom": -1.48, "structure_is_from": "the Materials Project"}, {"formula": "TlCl", "space_group": "Pm-3m", "share_of_atoms": 0.286, "formation_energy_eV_per_atom": -1.158, "structure_is_from": "the Materials Project"}], "energy_above_that_mixture_meV_per_atom": 115}, "structure": {"cell": {"a": 8.818, "b": 12.488, "c": 8.838}, "sites": [["Tl", "2a", 0, 0, 0], ["Tl", "8m", 0.25, 0.25, 0.2523], ["Mn", "2d", 0, 0, 0.5], ["Cl", "4i", 0, 0.2523, 0], ["Cl", "4j", 0, 0.21, 0.5], ["Cl", "8o", 0.1879, 0, 0.3152]], "relaxed_in": "r²SCAN+U+rVV10 (U = 1.7 eV on Mn)", "before_relaxation": {"source": "a calculated one, made by putting other elements into a structure from the Materials Project or the Crystallography Open Database and relaxing it with the learned potential PET-OMat", "space_group": "Cmmm", "cell": {"a": 9.077, "b": 12.761, "c": 9.019}, "sites": [["Tl", "2a", 0, 0, 0], ["Tl", "8m", 0.25, 0.25, 0.2551], ["Mn", "2d", 0, 0, 0.5], ["Cl", "4i", 0, 0.2472, 0], ["Cl", "4j", 0, 0.2084, 0.5], ["Cl", "8o", 0.1807, 0, 0.3191]]}}, "notes_on_the_results": {"notes": ["Through its 6 Cl, Tl1 shares edges with 8 Tl and 2 Mn. Through its 6 Cl, Tl2 shares edges with 6 Tl and 2 Mn, and corners with 6 Tl (Tl–Cl–Tl 152 to 179°). Through its 6 Cl, Mn shares edges with 10 Tl.", "The magnetic order is undecided, since the lowest states are too close to rank with confidence.", "Occupations of the d shells' natural orbitals, out of 1 for each spin, with U = 1.7 eV on Mn: Mn, majority 1.00 × 3, 0.99, 0.60 and minority 0.24, 0.14, 0.07, 0.05 × 2.", "The electrons with a U may settle in several states, and this is the lowest that a search found in this cell.", "Spin–orbit coupling changes the gap by at most a third, and on average narrows the direct gaps by under a third of the least one, so the bands are taken not to be inverted by it. Its band edges weren't searched for again with spin–orbit coupling, so its gap with that may be too wide."]}, "run_times": {"relaxation_and_ground_state": ["The learned potential PET-OMat, first guess at the structure, which DFT may not use (14 atoms): 8 s on 4 vCPUs (AMD EPYC).", "Our DFT code, r²SCAN+U+rVV10 single point, 2 runs (14 atoms, 3×3×3 k-mesh, spin-polarised): 22 s each on 4 vCPUs (Intel Xeon).", "Our DFT code, r²SCAN+U+rVV10 single point, 10 runs (spin-polarised, light settings): from 8 s (28 atoms, 8 k-points) to 27 s (28 atoms, 32 k-points) on 16 vCPUs, summing to 2.5 min.", "Our DFT code, r²SCAN+U+rVV10 search for the lowest filling of the orbitals, 2 runs (spin-polarised, light settings): 31 s (14 atoms, 8 k-points) and 78 s (28 atoms, 4 k-points) on 4 vCPUs (Intel Xeon).", "Our DFT code, r²SCAN+U+rVV10 relaxation, 4 runs (spin-polarised): from 28 s (14 atoms, 192 k-points, 2 steps) to 66 s (28 atoms, 96 k-points, 4 steps) on 16 vCPUs (Intel Xeon), summing to 3.2 min.", "Our DFT code, r²SCAN+U+rVV10 single point with band energies, 3 runs (28 atoms, spin-polarised): from 25 s (16 k-points, bands at 11 k-points) to 1.8 min (96 k-points, bands at 46 k-points) on 16 vCPUs (Intel Xeon), summing to 4.0 min.", "Our DFT code, r²SCAN+U+rVV10+SOC single point with band energies (28 atoms, 16 k-points, bands at 11 k-points): 58 s on 16 vCPUs (Intel Xeon).", "Together these used 3.0 vCPU-hours."]}}